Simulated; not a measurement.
{"formula": "PdF4", "space_group": "Fdd2", "property": "point defect", "of": {"defect": "interstitial H"}, "method": {"name": "r²SCAN supercell at one k-point, searched from several starting structures in PBEsol, relaxed in VASP, given its energies by single points in our DFT code, corrected for its size, and set against HSE06's band edges", "program": "VASP 6.6.1 for the supercells' structures, with our DFT code for their energies, our DFT code for the band edges and the permittivity, our DFT code for the search for higher spins, and pydefect 0.10.1 for the correction", "known_error": "Hydrogen's levels were 0.07 eV from measured ones on average in eight semiconductors; formation energies were 0.5 eV off for Schottky and Frenkel pairs, nearly all in halides, and a like calculation of neutral oxygen vacancies was 0.8 eV off. All those tests but the oxygen vacancies' had VASP's energies for the supercells, and not our DFT code's. For those energies the cells weren't relaxed again in our DFT code, which would usually change the energies only slightly."}, "notes": ["Charges from +1 to −1 were calculated, in a supercell of 80 atoms whose images lie 10.8 Å apart. There, at one mean-value k-point, away from Γ, VASP relaxed 14 defect structures with PBEsol, and then, with r²SCAN, the best at each charge that the defect held. A relaxation stops, often at its first step in the second functional, once it is predicted to gain under 4 meV more in the first or 8 meV in the second, and that gain is counted. One that runs out of steps may have up to 50 meV left. The size correction (after Kumagai and Oba) uses a static permittivity of 3.6 to 5.6 by axis.", "Steam and hydrogen's other gaseous compounds are counted only as solids at 0 K, so in a crystal that hydrogen reduces easily the true formation energy is higher.", "Only its likeliest places were calculated, so a lower one may have been missed. Only the nearest neighbours are listed, so longer bonds may be left out. In such a compound of Pd, HSE06's gap may be too wide as well as too narrow, and the levels' depths err with it. The edges' error also passes into the formation energies of charged states, and of those with a shallow or localised carrier.", "The remaining notes are on the crystal's structure and ground state.", "In our tests on compounds of Rh, Ir, Pd, Pt or Au with oxygen or a halogen, the gap in r²SCAN was typically 30 to 50% narrower than HSE06's, which may itself be too wide."], "caution": "Some of these results are doubtful; see the notes after them.", "values": {"host_band_gap_eV": 2.98, "stable_charges": null, "transition_levels": [{"charges": "+1/0", "above_valence_band_eV": null, "below_conduction_band_eV": null}], "formation_energy_with_fermi_level_at_valence_band_top_eV": {"+1": null, "0": 0.5}, "formation_energy_with_fermi_level_in_mid_gap_eV": null, "growth_for_these_energies": {"chemical_potentials_from_elements_at_0_K_eV": {"H": -2.41}, "in_equilibrium_with": ["solid PdF₃ from our own calculations", "solid HF from our own calculations"]}, "unpaired_electrons": {"+1": 0, "0": 1}}, "structure": {"cell": {"a": 9.16, "b": 9.426, "c": 5.794}, "sites": [["Pd", "8a", 0, 0, 0], ["F", "16b", 0.1132, 0.0895, 0.7807], ["F", "16b", 0.1144, 0.0915, 0.2589]], "relaxed_in": "r²SCAN", "starting_structure": "a measured one from the Crystallography Open Database"}, "ground_state": {"method": "r²SCAN", "program": "our DFT code", "energy_above_hull_meV_per_atom": 0, "magnetic_order": "none"}, "notes_on_the_results": {"notes": ["Aligned by the mean electrostatic potential, HSE06's valence-band top lies 1.24 eV below r²SCAN's, and its conduction-band bottom 0.51 eV above r²SCAN's, whose gap is 1.23 eV with the supercell's settings. Unless it is said below, a deep level stays put while those edges move, so its depth changes by that edge's shift.", "The formation energies and levels are from single points in our DFT code with r²SCAN, at the same k-point, on the structures that VASP relaxed: the perfect cell's and the defect's at charges of +1, 0 and −1. The elements' energies are our DFT code's too, as the chemical potentials are. The structures, the spins, the orbitals that decide which states count and the relaxation that follows a capture are VASP's. So are r²SCAN's own gap and band edges above.", "It isn't known whether the defect can turn negative.", "At a charge of +1, it has 2 F at 1.16 Å. At a charge of 0, with one unpaired electron and 66% of the atoms' spin on one Pd, it has 1 F at 1.03 Å.", "By these energies the crystal can't form from F₂ at 1000 K and 1 bar (−1.09 eV for F), so the growth that needs the least of that gas is taken, whether or not it is the best.", "Where a closed shell's last filled and first empty orbitals lay close in energy and were at least partly localised, our DFT code relaxed it in r²SCAN both without spin and as a triplet. For the charge of −1, where they lay 0.05 eV apart, the triplet was then relaxed in VASP too, and there it lies 0.77 eV lower than the closed shell once the spread carriers have moved with the band edges (0.26 eV lower before), and so takes its place. The same test on that triplet gave a quintet, which lies 1.01 eV higher than the triplet. No state with opposed spins and no net moment was sought.", "The following capture's numbers are only for information, and aren't settled, since the energy of one of its two charges isn't. At a charge of 0 the defect can capture a hole from the valence-band top, which frees 1.49 eV. The atoms then move, and give 0.40 eV to phonons, so the emission peaks at 1.10 eV. Of that relaxation, 0.04 eV is the correction for the cell's size, mostly for the ions' polarisation beyond it. The motion and its forces are only those within the cell. By the forces that set off that motion, the phonons' mean energy is 52 meV, and so the Huang–Rhys factor is 7.6. That makes the band 0.34 eV wide at half its height in the cold, and 0.39 eV at 300 K. The two states' parabolas cross 0.76 eV up, which is the classical barrier to capture without light. Any error in HSE06's gap passes into these energies. The atoms' path between the two charges isn't known, so the phonons' energy, the Huang–Rhys factor and the barrier can't be trusted. In our tests in GaN, this method's emission peaks were 0.15 to 0.9 eV too low.", "This method gives each carrier all of its band edge's move from r²SCAN to HSE06, or none of it, though a carrier may really take a part. Carriers that several atoms near the defect share are given none, which may leave the calculated state too low at a charge of +1. Carriers in a wide orbital are given all of it, which raises the calculated state by 0.5 eV at a charge of −1, and may be too much. So the energy at a charge of +1 or −1 turns on that, and isn't settled. That leaves the list of stable charges and the level (+1/0) unsettled.", "These numbers aren't settled, and are only for information. The charges that came out stable are +1 and 0. With the Fermi level at the valence-band top, the formation energy came out at −0.99 eV at a charge of +1 and 3.54 eV at −1. Counted from the valence-band top, the runs put the level (+1/0) at 1.49 eV. In mid-gap the formation energy came out at 0.50 eV."]}, "run_times": {"this_property": ["Our DFT code, r²SCAN single point (10 atoms, 72 k-points): 7 s on 4 vCPUs (AMD EPYC).", "Our DFT code, HSE06 single point with band energies (10 atoms, 5×5×5 k-mesh, bands at 3 k-points): 62 s on 16 vCPUs (AMD EPYC).", "Our DFT code, r²SCAN single point with band energies (10 atoms, 189 k-points, bands at 4 k-points): 12 s on 4 vCPUs (AMD EPYC).", "Our DFT code, r²SCAN DFPT Γ-point phonons, permittivity and Born charges with their ground state (10 atoms, 6×6×6 k-mesh, further k-points of its own for the field's response): 29 s on 16 vCPUs (AMD EPYC).", "pydefect, finite-size charge corrections, 20 runs: 2 to 4 s each on 4 vCPUs (AMD EPYC), summing to 49 s.", "Our DFT code, r²SCAN relaxation of a supercell's atoms, to compare its spins, 4 runs (81 atoms, 1 k-point): from 2.8 min (3 steps) to 7.8 min (spin-polarised, 5 steps) on 4 vCPUs (Intel Xeon), summing to 20 min.", "Our DFT code, r²SCAN single point, 4 runs (1 k-point): from 40 s (81 atoms, charged cell) to 81 s (81 atoms, spin-polarised) on 4 vCPUs (Intel Xeon), summing to 3.8 min.", "Its runs, timed or not, include those on the perfect crystal, and any on an element, but not those behind its hull of competing phases."]}}